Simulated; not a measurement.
{"formula": "Sr2Bi2O7", "space_group": "Imma", "property": "point defect", "of": {"defect": "Sn on Bi's site", "site": ["Bi", "4d", 0.25, 0.25, 0.75]}, "method": {"name": "HSE06 supercell at one k-point, with the atoms held where r²SCAN left them after a search in PBEsol, and corrected for its size", "program": "VASP 6.6.1, with our DFT code for the band gap and the permittivities, and pydefect 0.10.1 for the correction", "known_error": "Only two deep acceptors' levels were checked, which were 0.06 and 0.13 eV deeper than measured; it binds localised holes less deeply than our study in r²SCAN, by up to 2 eV in the widest gaps."}, "notes": ["This Sn has no valence electron left to give once the defect's charge is −1, so at +1 the further holes are on the host's atoms. Only the nearest neighbours are listed, so longer bonds may be left out."], "caution": "Some of these results are doubtful; see the notes after them.", "values": {"host_band_gap_eV": 1.67, "stable_charges": [1, -1], "transition_levels": [{"charges": "+1/-1", "above_valence_band_eV": 0.77, "below_conduction_band_eV": 0.9}]}, "structure": {"cell": {"a": 7.814, "b": 10.811, "c": 7.892}, "sites": [["Sr", "4a", 0, 0, 0], ["Sr", "4c", 0.25, 0.25, 0.25], ["Bi", "4b", 0, 0, 0.5], ["Bi", "4d", 0.25, 0.25, 0.75], ["O", "4e", 0, 0.25, 0.8526], ["O", "8h", 0, 0.0949, 0.2747], ["O", "16j", 0.2115, 0.1185, 0.5599]], "relaxed_in": "r²SCAN", "starting_structure": "a guess, made by putting other elements into another crystal's structure, and relaxing or resizing it with learned potentials"}, "ground_state": {"method": "r²SCAN", "program": "our DFT code", "energy_above_hull_meV_per_atom": 0, "magnetic_order": "none"}, "notes_on_the_results": {"notes": ["Charges from +1 to −1 were calculated, in a supercell of 88 atoms whose images lie 11.1 Å apart. There, at one mean-value k-point, away from Γ, VASP relaxed ten defect structures with PBEsol, and then, with r²SCAN, the best at each charge that the defect held. A relaxation stops, often at its first step in the second functional, once it is predicted to gain under 4 meV more in the first or 8 meV in the second, and that gain is counted. One that runs out of steps may have up to 50 meV left. The size correction (after Kumagai and Oba) uses a static permittivity of 15 to 24 by axis. Of two sites it is on the one that is lowest at a charge of −1, by 0.40 eV in PBEsol. Its other charges were started only there, and on another site its levels may differ.", "VASP then ran HSE06 on three of the defect's structures and on the perfect cell, with the atoms held. Those are the states that were stable in r²SCAN or might become so, and the hybrid hasn't tested any other charge. The valence-band top is the perfect cell's highest level, moved by r²SCAN's step from its k-point to the true top, and the gap of 1.7 eV is HSE06's by our DFT code. These values leave out spin–orbit coupling, which widens the ground state's gap by 0.04 eV.", "As the Fermi level rises through the gap, the defect's charge goes from +1 to −1. (+1/−1) lies 0.77 eV above the valence-band top and 0.90 eV below the conduction-band bottom. It takes more than one electron at once (negative U), and there the charge 0 lies 0.13 eV higher.", "Counting from the valence-band top, the study from r²SCAN's energies, in the same gap, has (+1/0) at 0.63 eV; (0/−1) at 0.67 eV. That study's energy at a charge of 0 isn't plain r²SCAN's, whose self-interaction tends to spread a carrier. The trapped hole's energy is taken from its orbital, as calculated in the same structure without that carrier.", "At a charge of −1, it has 6 O at 2.05 to 2.08 Å, where Bi had 6 O at 2.09 to 2.11 Å. At a charge of +1, it has 6 O at 1.97 to 2.15 Å, where Bi had 6 O at 2.09 to 2.11 Å, and 2 O atoms have moved 0.6 to 0.8 Å off their sites, and two O have formed a bond of 1.56 Å.", "At a charge of 0, HSE06 leaves a force of 1.1 eV/Å, net of any in the perfect cell, on an atom of a localised state that misses being stable by 0.13 eV, so that state might gain up to some tenths of an eV by relaxing. With self-interaction taken out, the study in r²SCAN traps a hole 0.67 eV from the valence-band top, at a charge of 0. Methods can differ by half an eV or more on such a carrier, even on one structure.", "The remaining notes are on the crystal's structure and ground state.", "At its size, the gap in r²SCAN is typically 20 to 40% too narrow, by our tests, and can be under half the real one."]}, "run_times": {"this_property": ["Our DFT code, r²SCAN single point (22 atoms, 3×3×3 k-mesh): 12 s on 4 vCPUs (AMD EPYC).", "Our DFT code, HSE06 single point with band energies (22 atoms, 48 k-points, bands at 3 k-points): 16 min on 16 vCPUs (AMD EPYC).", "Our DFT code, r²SCAN single point with band energies (22 atoms, 4×4×4 k-mesh, bands at 4 k-points): 23 s on 4 vCPUs (AMD EPYC).", "Our DFT code, r²SCAN DFPT Γ-point phonons, permittivity and Born charges with their ground state (22 atoms, 4×4×4 k-mesh, further k-points of its own for the field's response): 2.1 min on 16 vCPUs (AMD EPYC).", "pydefect, finite-size charge corrections, 17 runs: 2 to 4 s each on 4 vCPUs (AMD EPYC), summing to 53 s.", "Its runs, timed or not, include those on the perfect crystal, and the semilocal search for the defect's structures."]}}